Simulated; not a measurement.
{"material": "amorphous ZrO₂ on Ge₇Sn", "family": "amorphous insulators on silicon, germanium and other cubic channels", "design": {"channel": "Ge7Sn", "host": "Zr", "guest": null, "share": 0.1, "nitrogen": 0}, "what": "one periodic stack of amorphous ZrO₂ and Ge₇Sn(001), with two interfaces", "formula": "Sn12Zr43Ge76O102", "method": "A stack is periodic, with two abrupt interfaces on Ge₇Sn(001), and has no native oxide, interlayer, hydrogen or fixed charge. The insulator has just enough extra anions to take the electrons of the faces' cut bonds. The channel is an unstrained, ordered cell of eight atoms, and not a random alloy. The insulator was melted and quenched between the faces by the learned potential PET-MAD, with every mass set to 25 u, under restraints that keep the channel whole, its back bonds free of anions, the anions apart and the film unpolarised. Then r²SCAN relaxed it for up to about eight steps at one k-point, with the channel's inner planes held, and lined up the two sides by the potentials at their atoms. The insulator's edges are medians over 6 cells of the glass alone, which PET-MAD quenched and r²SCAN relaxed. They are from PBE0 with 1/ε∞ of exact exchange, in one snapshot of PET-MAD's zero-point and 300 K vibrations. The channel's edges are HSE06's at r²SCAN's lattice, with the valence edge raised as spin–orbit coupling raises r²SCAN's. The code is our DFT code, but for the channel's lattice and spin–orbit shift and the glass's ε∞, which are VASP's.", "check_against_measurements": {"summary": "This method failed its check, against internal photoemission from one group on 12 channels and photoemission from seven groups on silicon. Between channels, a change in the insulator's conduction edge over the channel's valence edge was 0.68 eV off (root mean square), where 0.5 was allowed and predicting no change gives 0.70. A change of insulator was 0.69 eV off for electrons, against 0.64, and 0.87 for holes, against 0.92. Without silica, both were about twice as far off as predicting no change. Against internal photoemission, the conduction edges of insulators other than silica lay 0.5 eV too low on silicon, on average, and 0.5 eV too high on germanium. Barriers for holes were 0.7 eV too high on average, and Al₂O₃'s and HfO₂'s on silicon 0.9 to 2.3 eV too high. Nine of the alloy channels weren't compared, SiGe among them. The channel's gap, which the barrier for electrons subtracts, is unchecked, as are the density, the permittivity and the bonds.", "properties": {}}, "caveats": ["The potential feels no long-range field, and it sets where the ions near the interface end up, and so the interface's dipole. Melting eight pairs again in r²SCAN moved their mean barriers by up to 0.7 eV, and the standard errors leave that out.", "A stack has a gap if r²SCAN gives it over 0.3 eV at its one k-point. The others are averaged in, and the mean is unsound if they are the majority.", "By our own rule, a cell is partly crystallised if its cations' strongest Bragg peak is over half a perfect crystal's. Glassy ones have 0.15 to 0.4 of it, and some lie between.", "The hybrid's gaps of these glasses can miss those of real films by about 2 eV either way. Silica's is 9.9 eV against a measured 8.9 (Afanas'ev and Stesmans, 2000)."], "caution": "Some of these results are doubtful; see the notes after them.", "this_stack": {"electron_barrier_ev": 2.257, "hole_barrier_ev": 3.172, "r2scan_gap_at_one_k_point_ev": 0.472}, "mean_of_all_stacks": {"electron_barrier_ev": 2.315, "hole_barrier_ev": 3.113, "percent_with_a_gap": 90.0}, "partly_crystallised": false, "strongest_bragg_peak_of_the_cations": 0.182, "mean_atom_of_the_channel_faces": {"bonds_to_insulator_anions": 2.125, "bonds_to_insulator_cations": 0.0, "bonds_along_the_face": 0.0, "share_with_under_four_bonds": 0.0}, "largest_force_left_ev_angstrom": 0.584, "quench_ps": 14.1, "structure_from_learned_potential": {"lattice_angstrom": [[11.592, 0.0, 0.0], [0.0, 11.592, 0.0], [0.0, 0.0, 31.3]], "sites_fractional": [["Ge", 0.9917, 0.9831, 0.4574], ["Ge", 0.2828, 0.2835, 0.4745], ["Ge", 0.0106, 0.4833, 0.4665], ["Ge", 0.3038, 0.7767, 0.4701], ["Ge", 0.5108, 0.9874, 0.4678], ["Ge", 0.7933, 0.2896, 0.4799], ["Ge", 0.5116, 0.4751, 0.4488], ["Ge", 0.7706, 0.7985, 0.4717], ["Ge", 0.1368, 0.3701, 0.4194], ["Sn", 0.3755, 0.1259, 0.4235], ["Ge", 0.1433, 0.872, 0.4209], ["Sn", 0.3815, 0.6292, 0.414], ["Ge", 0.6526, 0.3583, 0.412], ["Sn", 0.866, 0.1407, 0.4188], ["Ge", 0.6358, 0.8822, 0.4167], ["Sn", 0.8784, 0.6332, 0.4258], ["Ge", 0.0083, 0.2557, 0.3713], ["Ge", 0.2502, 0.9995, 0.372], ["Ge", 0.0095, 0.7545, 0.3736], ["Ge", 0.2455, 0.4972, 0.3701], ["Ge", 0.5058, 0.2509, 0.371], ["Ge", 0.7493, 0.004, 0.3693], ["Ge", 0.5127, 0.7602, 0.3695], ["Ge", 0.7548, 0.5044, 0.3711], ["Ge", 0.125, 0.125, 0.3256], ["Ge", 0.375, 0.375, 0.3256], ["Ge", 0.125, 0.625, 0.3256], ["Ge", 0.375, 0.875, 0.3256], ["Ge", 0.625, 0.125, 0.3256], ["Ge", 0.875, 0.375, 0.3256], ["Ge", 0.625, 0.625, 0.3256], ["Ge", 0.875, 0.875, 0.3256], ["Ge", 0.0041, 0.9959, 0.2808], ["Ge", 0.2459, 0.2541, 0.2808], ["Ge", 0.0041, 0.4959, 0.2808], ["Ge", 0.2459, 0.7541, 0.2808], ["Ge", 0.5041, 0.9959, 0.2808], ["Ge", 0.7459, 0.2541, 0.2808], ["Ge", 0.5041, 0.4959, 0.2808], ["Ge", 0.7459, 0.7541, 0.2808], ["Ge", 0.125, 0.375, 0.233], ["Sn", 0.375, 0.125, 0.233], ["Ge", 0.125, 0.875, 0.233], ["Sn", 0.375, 0.625, 0.233], ["Ge", 0.625, 0.375, 0.233], ["Sn", 0.875, 0.125, 0.233], ["Ge", 0.625, 0.875, 0.233], ["Sn", 0.875, 0.625, 0.233], ["Ge", 0.0041, 0.2541, 0.1852], ["Ge", 0.2459, 0.9959, 0.1852], ["Ge", 0.0041, 0.7541, 0.1852], ["Ge", 0.2459, 0.4959, 0.1852], ["Ge", 0.5041, 0.2541, 0.1852], ["Ge", 0.7459, 0.9959, 0.1852], ["Ge", 0.5041, 0.7541, 0.1852], ["Ge", 0.7459, 0.4959, 0.1852], ["Ge", 0.125, 0.125, 0.1404], ["Ge", 0.375, 0.375, 0.1404], ["Ge", 0.125, 0.625, 0.1404], ["Ge", 0.375, 0.875, 0.1404], ["Ge", 0.625, 0.125, 0.1404], ["Ge", 0.875, 0.375, 0.1404], ["Ge", 0.625, 0.625, 0.1404], ["Ge", 0.875, 0.875, 0.1404], ["Ge", 0.001, 0.9963, 0.0935], ["Ge", 0.2436, 0.256, 0.0933], ["Ge", 0.9934, 0.5053, 0.0926], ["Ge", 0.2554, 0.7507, 0.094], ["Ge", 0.4979, 0.0072, 0.0927], ["Ge", 0.7546, 0.2491, 0.0944], ["Ge", 0.5112, 0.4907, 0.094], ["Ge", 0.7484, 0.7581, 0.0906], ["Ge", 0.1161, 0.3783, 0.0482], ["Sn", 0.3804, 0.1487, 0.0395], ["Ge", 0.1326, 0.8781, 0.048], ["Sn", 0.3921, 0.6241, 0.0443], ["Ge", 0.6413, 0.3755, 0.0463], ["Sn", 0.901, 0.1491, 0.0412], ["Ge", 0.6303, 0.8964, 0.045], ["Sn", 0.8854, 0.6417, 0.0362], ["Ge", 0.0369, 0.286, 0.9789], ["Ge", 0.2501, 0.0024, 0.9956], ["Ge", 0.0686, 0.7335, 0.9929], ["Ge", 0.2394, 0.5033, 0.0026], ["Ge", 0.5394, 0.2561, 0.9903], ["Ge", 0.734, 0.0433, 0.9958], ["Ge", 0.4877, 0.7939, 0.998], ["Ge", 0.7315, 0.5173, 0.9945], ["O", 0.7952, 0.5102, 0.8689], ["O", 0.0757, 0.1482, 0.7553], ["O", 0.9081, 0.2764, 0.6877], ["O", 0.2579, 0.1042, 0.6135], ["O", 0.5907, 0.0149, 0.7961], ["O", 0.8931, 0.8872, 0.485], ["Zr", 0.5521, 0.3031, 0.6347], ["Zr", 0.0686, 0.2938, 0.7231], ["Zr", 0.3258, 0.8615, 0.9188], ["O", 0.156, 0.2122, 0.6737], ["O", 0.4352, 0.9466, 0.8826], ["O", 0.0564, 0.1899, 0.594], ["O", 0.7987, 0.0251, 0.5617], ["Zr", 0.9649, 0.0946, 0.5527], ["O", 0.1062, 0.6703, 0.7597], ["O", 0.2954, 0.4193, 0.9609], ["O", 0.5237, 0.2504, 0.5722], ["Zr", 0.4096, 0.0949, 0.8474], ["O", 0.5146, 0.829, 0.9423], ["Zr", 0.63, 0.493, 0.9073], ["O", 0.3695, 0.4095, 0.8259], ["O", 0.1421, 0.4484, 0.6974], ["Zr", 0.9076, 0.3883, 0.9023], ["O", 0.1184, 0.8945, 0.7834], ["O", 0.2024, 0.3513, 0.8804], ["Zr", 0.2017, 0.0422, 0.7691], ["O", 0.9294, 0.5431, 0.6651], ["O", 0.7756, 0.441, 0.947], ["Zr", 0.5632, 0.6153, 0.6291], ["O", 0.6778, 0.3573, 0.6769], ["O", 0.6578, 0.592, 0.6855], ["O", 0.9557, 0.4382, 0.7462], ["O", 0.8875, 0.7319, 0.9043], ["O", 0.0209, 0.4163, 0.9484], ["O", 0.4894, 0.2053, 0.8059], ["O", 0.4446, 0.678, 0.583], ["Zr", 0.3023, 0.8257, 0.6807], ["O", 0.7782, 0.2679, 0.8917], ["Zr", 0.3447, 0.1247, 0.6718], ["O", 0.1481, 0.201, 0.9567], ["O", 0.1074, 0.6609, 0.5838], ["O", 0.5984, 0.4622, 0.5946], ["Zr", 0.5641, 0.9076, 0.6646], ["O", 0.3648, 0.4677, 0.5521], ["Zr", 0.2879, 0.4771, 0.6662], ["O", 0.2608, 0.5917, 0.8256], ["Zr", 0.794, 0.146, 0.6712], ["O", 0.4719, 0.4797, 0.66], ["O", 0.7163, 0.1172, 0.7258], ["O", 0.8429, 0.2098, 0.5273], ["Zr", 0.5202, 0.4159, 0.54], ["O", 0.883, 0.8527, 0.8342], ["O", 0.8752, 0.7986, 0.6236], ["O", 0.4172, 0.3671, 0.4768], ["O", 0.1056, 0.4956, 0.5103], ["O", 0.8858, 0.7033, 0.7266], ["Zr", 0.5294, 0.7923, 0.5524], ["O", 0.0896, 0.811, 0.945], ["O", 0.0203, 0.9605, 0.5904], ["Zr", 0.7565, 0.9549, 0.8053], ["Zr", 0.2168, 0.5611, 0.5515], ["O", 0.6116, 0.6319, 0.8643], ["Zr", 0.6643, 0.243, 0.8447], ["O", 0.5764, 0.1124, 0.8791], ["O", 0.5228, 0.1511, 0.6731], ["O", 0.2342, 0.6466, 0.6716], ["Zr", 0.4561, 0.5761, 0.8325], ["O", 0.3485, 0.16, 0.7384], ["O", 0.0612, 0.724, 0.8356], ["Zr", 0.1705, 0.4422, 0.829], ["Zr", 0.7555, 0.8778, 0.5896], ["O", 0.2177, 0.9988, 0.6999], ["Zr", 0.8516, 0.4631, 0.8024], ["Zr", 0.3694, 0.3725, 0.9081], ["Zr", 0.1063, 0.0489, 0.644], ["O", 0.3687, 0.4501, 0.7287], ["O", 0.1861, 0.3476, 0.7751], ["O", 0.2442, 0.0058, 0.9361], ["Zr", 0.2305, 0.7572, 0.8076], ["O", 0.4742, 0.7547, 0.6657], ["O", 0.3619, 0.292, 0.6407], ["Zr", 0.6062, 0.9645, 0.9096], ["O", 0.6214, 0.589, 0.9648], ["Zr", 0.4812, 0.8631, 0.7791], ["Zr", 0.025, 0.8309, 0.8859], ["Zr", 0.8299, 0.4379, 0.6958], ["Zr", 0.8632, 0.8641, 0.689], ["O", 0.7349, 0.9693, 0.6482], ["Zr", 0.163, 0.164, 0.8933], ["O", 0.9381, 0.0339, 0.6713], ["O", 0.1922, 0.882, 0.6321], ["O", 0.5351, 0.3093, 0.7411], ["O", 0.0357, 0.7834, 0.6793], ["O", 0.9973, 0.4469, 0.8406], ["Zr", 0.7112, 0.6779, 0.7448], ["O", 0.2032, 0.4396, 0.6086], ["O", 0.5696, 0.5373, 0.4962], ["O", 0.7384, 0.4945, 0.7485], ["O", 0.8305, 0.6501, 0.8011], ["O", 0.7078, 0.1983, 0.6162], ["O", 0.2436, 0.2629, 0.5287], ["O", 0.5445, 0.5882, 0.7702], ["O", 0.3291, 0.8022, 0.7455], ["O", 0.4323, 0.861, 0.4949], ["Zr", 0.5516, 0.129, 0.7451], ["O", 0.025, 0.0127, 0.8895], ["O", 0.2208, 0.8285, 0.8706], ["O", 0.5896, 0.051, 0.5096], ["O", 0.3496, 0.1945, 0.896], ["O", 0.5728, 0.9206, 0.5918], ["O", 0.5799, 0.3866, 0.8586], ["O", 0.6622, 0.7221, 0.5947], ["O", 0.6939, 0.8085, 0.5214], ["O", 0.4132, 0.746, 0.8225], ["O", 0.5132, 0.9592, 0.7237], ["O", 0.4379, 0.5312, 0.8957], ["O", 0.8687, 0.9154, 0.7541], ["Zr", 0.9711, 0.7783, 0.782], ["O", 0.7956, 0.0885, 0.8423], ["O", 0.7723, 0.3154, 0.8025], ["Zr", 0.772, 0.7105, 0.8601], ["O", 0.527, 0.3391, 0.9423], ["O", 0.2306, 0.1251, 0.8304], ["Zr", 0.0533, 0.7935, 0.6139], ["O", 0.2638, 0.6982, 0.5146], ["O", 0.9112, 0.215, 0.9556], ["O", 0.3986, 0.959, 0.6538], ["O", 0.8801, 0.4132, 0.4831], ["O", 0.6816, 0.8741, 0.8656], ["O", 0.6969, 0.81, 0.6994], ["Zr", 0.8839, 0.1163, 0.9003], ["Zr", 0.6715, 0.1594, 0.5514], ["O", 0.7693, 0.0017, 0.9396], ["O", 0.3422, 0.8667, 0.9882], ["O", 0.1675, 0.6225, 0.9775], ["O", 0.6536, 0.8014, 0.786], ["Zr", 0.3664, 0.3202, 0.7714], ["O", 0.3607, 0.9753, 0.799], ["O", 0.6062, 0.1175, 0.9742], ["Zr", 0.0585, 0.6109, 0.7022], ["Zr", 0.5541, 0.4706, 0.7209], ["Zr", 0.2212, 0.2678, 0.5928], ["O", 0.0044, 0.2363, 0.8802], ["O", 0.053, 0.0613, 0.5007], ["O", 0.6586, 0.3009, 0.5092]]}, "structure_after_r2scan": {"lattice_angstrom": [[11.592, 0.0, 0.0], [0.0, 11.592, 0.0], [0.0, 0.0, 31.3]], "sites_fractional": [["Ge", 0.9789, 0.9792, 0.4575], ["Ge", 0.2736, 0.2791, 0.4732], ["Ge", 0.0091, 0.4756, 0.4721], ["Ge", 0.2954, 0.7755, 0.4724], ["Ge", 0.5055, 0.9773, 0.4687], ["Ge", 0.777, 0.2956, 0.4806], ["Ge", 0.4917, 0.4934, 0.4571], ["Ge", 0.7616, 0.793, 0.471], ["Ge", 0.1302, 0.3702, 0.4207], ["Sn", 0.3775, 0.1242, 0.4254], ["Ge", 0.1359, 0.8758, 0.4225], ["Sn", 0.3688, 0.6349, 0.4135], ["Ge", 0.6433, 0.3815, 0.4208], ["Sn", 0.8613, 0.1407, 0.4202], ["Ge", 0.633, 0.8814, 0.4167], ["Sn", 0.882, 0.629, 0.4291], ["Ge", 0.0063, 0.2525, 0.3713], ["Ge", 0.2502, 1.0, 0.3726], ["Ge", 0.0087, 0.7521, 0.3741], ["Ge", 0.2412, 0.4935, 0.37], ["Ge", 0.5106, 0.2549, 0.3742], ["Ge", 0.749, 0.0032, 0.3692], ["Ge", 0.5109, 0.7584, 0.3693], ["Ge", 0.7551, 0.5052, 0.3725], ["Ge", 0.125, 0.125, 0.3256], ["Ge", 0.375, 0.375, 0.3256], ["Ge", 0.125, 0.625, 0.3256], ["Ge", 0.375, 0.875, 0.3256], ["Ge", 0.625, 0.125, 0.3256], ["Ge", 0.875, 0.375, 0.3256], ["Ge", 0.625, 0.625, 0.3256], ["Ge", 0.875, 0.875, 0.3256], ["Ge", 0.0041, 0.9959, 0.2808], ["Ge", 0.2459, 0.2541, 0.2808], ["Ge", 0.0041, 0.4959, 0.2808], ["Ge", 0.2459, 0.7541, 0.2808], ["Ge", 0.5041, 0.9959, 0.2808], ["Ge", 0.7459, 0.2541, 0.2808], ["Ge", 0.5041, 0.4959, 0.2808], ["Ge", 0.7459, 0.7541, 0.2808], ["Ge", 0.125, 0.375, 0.233], ["Sn", 0.375, 0.125, 0.233], ["Ge", 0.125, 0.875, 0.233], ["Sn", 0.375, 0.625, 0.233], ["Ge", 0.625, 0.375, 0.233], ["Sn", 0.875, 0.125, 0.233], ["Ge", 0.625, 0.875, 0.233], ["Sn", 0.875, 0.625, 0.233], ["Ge", 0.0041, 0.2541, 0.1852], ["Ge", 0.2459, 0.9959, 0.1852], ["Ge", 0.0041, 0.7541, 0.1852], ["Ge", 0.2459, 0.4959, 0.1852], ["Ge", 0.5041, 0.2541, 0.1852], ["Ge", 0.7459, 0.9959, 0.1852], ["Ge", 0.5041, 0.7541, 0.1852], ["Ge", 0.7459, 0.4959, 0.1852], ["Ge", 0.125, 0.125, 0.1404], ["Ge", 0.375, 0.375, 0.1404], ["Ge", 0.125, 0.625, 0.1404], ["Ge", 0.375, 0.875, 0.1404], ["Ge", 0.625, 0.125, 0.1404], ["Ge", 0.875, 0.375, 0.1404], ["Ge", 0.625, 0.625, 0.1404], ["Ge", 0.875, 0.875, 0.1404], ["Ge", 0.9996, 0.9944, 0.0948], ["Ge", 0.2406, 0.2575, 0.095], ["Ge", 0.996, 0.5011, 0.0934], ["Ge", 0.2528, 0.7502, 0.0938], ["Ge", 0.4945, 0.0067, 0.0936], ["Ge", 0.7523, 0.2493, 0.096], ["Ge", 0.5065, 0.4943, 0.096], ["Ge", 0.7458, 0.757, 0.0908], ["Ge", 0.1065, 0.3652, 0.0493], ["Sn", 0.3669, 0.1414, 0.0407], ["Ge", 0.1236, 0.8733, 0.0482], ["Sn", 0.3779, 0.6103, 0.0436], ["Ge", 0.6314, 0.3731, 0.0515], ["Sn", 0.8827, 0.1305, 0.0436], ["Ge", 0.617, 0.8883, 0.0461], ["Sn", 0.8768, 0.6294, 0.0368], ["Ge", 0.0077, 0.2472, 0.9867], ["Ge", 0.2307, 0.0014, 0.996], ["Ge", 0.0607, 0.7213, 0.9952], ["Ge", 0.2269, 0.4831, 0.0032], ["Ge", 0.5267, 0.2547, 0.9985], ["Ge", 0.7166, 0.0329, 0.9981], ["Ge", 0.4652, 0.788, 0.0032], ["Ge", 0.7197, 0.5015, 0.9977], ["O", 0.7702, 0.4854, 0.8741], ["O", 0.0486, 0.1228, 0.7628], ["O", 0.8811, 0.2413, 0.6914], ["O", 0.2348, 0.0961, 0.6152], ["O", 0.5632, 0.9876, 0.7984], ["O", 0.8787, 0.8868, 0.487], ["Zr", 0.5246, 0.2825, 0.6379], ["Zr", 0.0416, 0.2649, 0.7288], ["Zr", 0.2956, 0.8352, 0.9228], ["O", 0.1288, 0.1803, 0.681], ["O", 0.4092, 0.9149, 0.8862], ["O", 0.0376, 0.1771, 0.5933], ["O", 0.7756, 0.013, 0.567], ["Zr", 0.9431, 0.0849, 0.5516], ["O", 0.0786, 0.6496, 0.759], ["O", 0.2768, 0.3989, 0.961], ["O", 0.4992, 0.2313, 0.5745], ["Zr", 0.3836, 0.0641, 0.8519], ["O", 0.4916, 0.8039, 0.9469], ["Zr", 0.6076, 0.4743, 0.9121], ["O", 0.3471, 0.3866, 0.8321], ["O", 0.1136, 0.424, 0.7031], ["Zr", 0.8865, 0.3581, 0.909], ["O", 0.0924, 0.8701, 0.7858], ["O", 0.1809, 0.3274, 0.8851], ["Zr", 0.1777, 0.0173, 0.7724], ["O", 0.9002, 0.507, 0.671], ["O", 0.7542, 0.4153, 0.9518], ["Zr", 0.5352, 0.593, 0.6342], ["O", 0.6453, 0.3356, 0.682], ["O", 0.6252, 0.569, 0.6905], ["O", 0.9228, 0.3922, 0.7537], ["O", 0.8693, 0.7105, 0.9069], ["O", 0.9966, 0.3808, 0.9572], ["O", 0.4633, 0.178, 0.8115], ["O", 0.4041, 0.6338, 0.5883], ["Zr", 0.2735, 0.8073, 0.6832], ["O", 0.7572, 0.2432, 0.893], ["Zr", 0.3142, 0.1031, 0.6754], ["O", 0.1229, 0.1626, 0.965], ["O", 0.1059, 0.6572, 0.5835], ["O", 0.5694, 0.4371, 0.6006], ["Zr", 0.5338, 0.8849, 0.6643], ["O", 0.3349, 0.4124, 0.5621], ["Zr", 0.2592, 0.4522, 0.6712], ["O", 0.2333, 0.5674, 0.8279], ["Zr", 0.7655, 0.1138, 0.6722], ["O", 0.442, 0.4606, 0.6655], ["O", 0.6889, 0.0906, 0.7281], ["O", 0.8163, 0.1893, 0.5237], ["Zr", 0.4992, 0.3948, 0.5445], ["O", 0.8578, 0.8285, 0.8346], ["O", 0.8425, 0.7869, 0.6174], ["O", 0.4037, 0.3732, 0.4807], ["O", 0.1165, 0.5009, 0.5124], ["O", 0.8606, 0.6803, 0.7278], ["Zr", 0.4956, 0.7298, 0.5481], ["O", 0.0854, 0.7927, 0.9459], ["O", 0.0019, 0.9492, 0.5873], ["Zr", 0.7319, 0.9299, 0.8044], ["Zr", 0.2247, 0.5574, 0.5576], ["O", 0.5908, 0.6066, 0.8659], ["Zr", 0.6342, 0.2135, 0.8498], ["O", 0.5505, 0.0804, 0.8839], ["O", 0.4915, 0.1328, 0.6777], ["O", 0.2051, 0.6236, 0.6752], ["Zr", 0.4305, 0.5582, 0.8357], ["O", 0.3231, 0.139, 0.7431], ["O", 0.0359, 0.6982, 0.8364], ["Zr", 0.1425, 0.4173, 0.8339], ["Zr", 0.7144, 0.857, 0.5828], ["O", 0.2023, 0.9723, 0.7066], ["Zr", 0.8221, 0.4345, 0.8073], ["Zr", 0.3581, 0.3505, 0.908], ["Zr", 0.079, 0.0419, 0.6401], ["O", 0.3418, 0.4231, 0.7341], ["O", 0.1615, 0.3199, 0.7815], ["O", 0.2253, 0.9882, 0.9369], ["Zr", 0.2046, 0.7319, 0.8088], ["O", 0.4447, 0.7333, 0.6669], ["O", 0.3352, 0.2756, 0.6445], ["Zr", 0.5834, 0.9283, 0.9108], ["O", 0.6095, 0.5738, 0.9684], ["Zr", 0.456, 0.8383, 0.7799], ["Zr", 0.0059, 0.8067, 0.8871], ["Zr", 0.8034, 0.4004, 0.7012], ["Zr", 0.8334, 0.8368, 0.6857], ["O", 0.6989, 0.9485, 0.6483], ["Zr", 0.1443, 0.1445, 0.8982], ["O", 0.9105, 0.0039, 0.6702], ["O", 0.1534, 0.8706, 0.6378], ["O", 0.5106, 0.2851, 0.7479], ["O", 0.996, 0.7511, 0.6737], ["O", 0.9701, 0.4185, 0.8462], ["Zr", 0.6895, 0.6531, 0.7455], ["O", 0.1755, 0.4245, 0.6131], ["O", 0.5253, 0.5551, 0.5101], ["O", 0.7133, 0.4705, 0.752], ["O", 0.8081, 0.6217, 0.8035], ["O", 0.6802, 0.1819, 0.6197], ["O", 0.2264, 0.2394, 0.5249], ["O", 0.5176, 0.5612, 0.7753], ["O", 0.3044, 0.7747, 0.7472], ["O", 0.4299, 0.8507, 0.4932], ["Zr", 0.5249, 0.105, 0.7477], ["O", 0.9975, 0.9831, 0.8931], ["O", 0.1962, 0.805, 0.8721], ["O", 0.5774, 0.0448, 0.5114], ["O", 0.3312, 0.1726, 0.9], ["O", 0.5387, 0.8709, 0.5896], ["O", 0.5445, 0.3485, 0.8716], ["O", 0.6272, 0.6778, 0.5901], ["O", 0.6796, 0.7903, 0.5202], ["O", 0.387, 0.7243, 0.8246], ["O", 0.4864, 0.9344, 0.7247], ["O", 0.4177, 0.5166, 0.8994], ["O", 0.8409, 0.8894, 0.7533], ["Zr", 0.9461, 0.756, 0.7824], ["O", 0.7657, 0.0614, 0.844], ["O", 0.7296, 0.2948, 0.8065], ["Zr", 0.7534, 0.6831, 0.8622], ["O", 0.5051, 0.3339, 0.951], ["O", 0.2062, 0.0939, 0.8373], ["Zr", 0.0241, 0.7832, 0.6104], ["O", 0.2994, 0.6907, 0.5201], ["O", 0.8837, 0.1897, 0.955], ["O", 0.3692, 0.9398, 0.6548], ["O", 0.8922, 0.3931, 0.4943], ["O", 0.6591, 0.8421, 0.8669], ["O", 0.6695, 0.7822, 0.6978], ["Zr", 0.8599, 0.09, 0.9008], ["Zr", 0.6552, 0.1505, 0.5528], ["O", 0.739, 0.9824, 0.9427], ["O", 0.3231, 0.8602, 0.992], ["O", 0.1589, 0.6093, 0.9809], ["O", 0.6284, 0.777, 0.7856], ["Zr", 0.3423, 0.2951, 0.7773], ["O", 0.3351, 0.9491, 0.8017], ["O", 0.6006, 0.1253, 0.9821], ["Zr", 0.0317, 0.5895, 0.7015], ["Zr", 0.5257, 0.4453, 0.7257], ["Zr", 0.2176, 0.2645, 0.5889], ["O", 0.9852, 0.209, 0.8841], ["O", 0.0379, 0.0555, 0.5016], ["O", 0.6449, 0.3074, 0.5165]]}, "definitions": "The barrier for holes is the channel's valence edge less the insulator's, and that for electrons is the insulator's conduction edge less the channel's. By our own rule, the glass's valence edge passes over one filled level for every 20 anions, which in oxides usually puts it 0.2 to 0.7 eV under the highest, and with nitrogen can put it further. Its conduction edge passes over up to as many empty levels that are spread over fewer than ten atoms.", "notes_on_the_results": {"caveats": ["The channel has next to no gap in this calculation, and any that the real one has would lower the barrier for electrons."]}, "run_times": ["r²SCAN and HSE06 on the channel's crystal in our DFT code (8 atoms): 55 s on 16 vCPUs (Intel Xeon).", "melt, quench and vibrations of the glass with PET-MAD, 6 runs (99 atoms): 888 to 1,535 s each on 4 vCPUs (AMD EPYC, Intel Xeon).", "r²SCAN relaxation of the glass in our DFT code, 6 runs (99 atoms): 70 to 394 s each on 16 vCPUs (AMD EPYC, Intel Xeon).", "levels of the glass in our DFT code, once with HSE06 and twice with dielectric-dependent PBE0, 6 runs (99 atoms): 195 to 486 s each on 16 vCPUs (AMD EPYC, Intel Xeon).", "melt and quench of the insulator on the channel with PET-MAD, 10 runs (233 atoms): 625 to 1,670 s each on 16 vCPUs (AMD EPYC, Intel Xeon).", "r²SCAN relaxation of the stack in our DFT code, 10 runs (233 atoms): 203 to 635 s each on 16 vCPUs (AMD EPYC, Intel Xeon)."]}